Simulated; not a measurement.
{"formula": "Cs2Mg2SnTe4", "space_group": "C2/m", "property": "refractive index and optical absorption", "method": {"name": "r²SCAN+rVV10 by independent particles, moved to HSE06's gap, without excitons, local fields, phonons or spin–orbit coupling", "program": "dft", "known_error": "In our tests on 54 crystals with direct gaps over 1.2 eV, it missed the refractive index measured below the gap by 3% on average, while Abbe numbers were about a quarter too high, and absorption near the edge was often only half the measured."}, "notes": ["If p, d or f levels of Te form a band edge, spin–orbit coupling mixes them, which can brighten a weak or forbidden transition, though not one that parity forbids, and can shrink the spread between polarisations.", "The onsets share the error of HSE06's gap. In our tests on 150 semiconductors to which it gave 1 to 4 eV, HSE06 missed the measured gap by 0.3 eV on average, and was up to about 1 eV too narrow in ionic ones.", "Coordinates of k are in the reciprocal axes of the conventional cell.", "The remaining notes are on the crystal's structure and ground state.", "The gap in r²SCAN+rVV10 is typically 20 to 30% too narrow, by our tests."], "caution": "Some of these results are doubtful; see the notes after them.", "structure": {"cell": {"a": 17.192, "b": 4.647, "c": 8.923, "beta": 108.39}, "sites": [["Cs", "4i", 0.1273, 0, 0.5418], ["Mg", "4i", 0.3293, 0, 0.0217], ["Sn", "2a", 0, 0, 0], ["Te", "4i", 0.2029, 0, 0.1698], ["Te", "4i", 0.4819, 0, 0.2369]], "relaxed_in": "r²SCAN+rVV10", "starting_structure": "a calculated one from the Alexandria database"}, "values": {"refractive_index_at_long_wavelengths": 2.59, "electronic_permittivity": 6.72, "refractive_index_at_589_nm": 2.97, "refractive_index_at_589_nm_by_polarisation": {"nearly perpendicular to the ab plane": 2.87, "at 9° from a": 2.98, "along b": 3.04}, "birefringence_at_long_wavelengths": 0.116, "birefringence_at_589_nm": 0.174, "abbe_number": null, "onset_of_direct_absorption_at_1_per_μm_eV": 2.35, "onset_above_band_gap_eV": 0.61, "onset_of_direct_absorption_at_10_per_μm_eV": 2.87, "direct_absorption_at_589_nm_per_μm": 0.097, "efficiency_of_an_ideal_solar_cell_0.5_μm_thick_by_direct_absorption_percent": 11.7}, "ground_state": {"method": "r²SCAN+rVV10", "program": "dft", "energy_above_hull_meV_per_atom": 34, "magnetic_order": "none"}, "notes_on_the_results": {"notes": ["Every transition is moved up by 0.31 eV, which makes the least direct gap 1.97 eV, as in HSE06. The band gap in HSE06 is 1.74 eV, and without phonons nothing is absorbed between the two.", "The transition across r²SCAN+rVV10's least direct gap, at a point near k = (0, 0.16, 0.5), is weak: its Kane energy 2|p|²/m is 0.01 eV, as a mean over polarisations. The first transition at that point whose mean Kane energy is 1 eV or more lies 1.13 eV higher.", "Direct absorption that is under 1 per μm, but can still matter in a thick piece, begins at the least direct gap of 1.97 eV.", "Some polarisation reaches 1 per μm at 2.24 eV, and at 2.60 eV all of them do, a spread of 0.36 eV. The first polarisation lies at 39° from a and the last along b, 90° apart.", "Up to 9 eV, the mean ε₂, smoothed by 0.1 eV, has peaks of 13 at 3.7 eV and 7.8 at 5.1 eV.", "Light of 589 nm lies above the direct gap, so the index there is the real part of a complex one, which we haven't tested and which can change fast with the wavelength. The mean index rises by 0.4380 from 656 to 486 nm, for an Abbe number of 4.5, which doesn't count, since the crystal absorbs at or near those wavelengths.", "Sunlight (AM1.5G) offers 21.4 mA/cm² above the band gap of 1.74 eV, of which a film 500 nm thick on a mirror, with no reflection at its front, absorbs 9.0 by direct transitions. With only the radiative loss of a perfect absorber with that gap, a film's efficiency would be 11.7%.", "Spin–orbit coupling, which is left out, narrows the least direct gap by 0.05 eV, and may move the onsets by as much."]}, "run_times": {"this_property": ["HSE06 single point with band energies (9 atoms, 60 k-points, bands at 5 k-points): 15 s on 16 vCPUs (AMD EPYC).", "r²SCAN+rVV10 single point with independent-particle optics (9 atoms, 60 k-points, 30-point k-mesh for the optics, 116 bands, k·p interpolation between the k-points): 1.8 min on 4 vCPUs (Intel Xeon).", "r²SCAN+rVV10 single point with independent-particle optics (9 atoms, 60 k-points, 1 k-point for the optics, 20 empty bands): 53 s on 4 vCPUs (Intel Xeon).", "Together these used 15 vCPU-minutes."]}}